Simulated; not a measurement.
{"formula": "Zr2S3", "space_group": "P2_1/m", "property": "orbital make-up of the electronic states", "method": {"name": "r²SCAN, with Löwdin's projections of the states", "program": "our DFT code", "known_error": "In our tests on 61 crystals, our DFT code and VASP agreed within 0.05 eV on a centre and 1 point on a share nine times in ten, but another choice of orbitals often changes a share by 10 to 60% of itself, and typically moves a centre by 0.1 eV, or by 0.3 for an early metal's d and 0.7 for a metal's p."}, "notes": ["Our DFT code projects the states on free atoms' orbitals, made orthogonal by Löwdin's method, and our own script averages over energy, so counts and shares are approximate.", "A shell's centre is the mean energy of the middle 80% of its filled states, over all its element's atoms, and its marks are the means around their 10% and 90% points. Its count includes its share of the bonds, so a formally empty shell has one too.", "Energies are from the Fermi level, and states are counted down to −17 eV. A shell may have gaps between its marks, so its centre is a mean and needn't be a level. Weight in a distant band can pull a mark far out, and the centre too.", "Densities of states are of both spins, and are converged to about 5%, except beside narrow peaks and in dips. Those at the Fermi level are averaged over about 0.1 eV, so beside a steep edge they take in its tail.", "The rest of the states lies in shells that aren't named, such as most elements' outer s, or in no orbital, as between the atoms. Most metals' empty p shells aren't projected on, so their neighbours' counts and shares take in part of that weight."], "caution": "The crystal's structure or ground state is in some doubt; see the notes after the results.", "values": {"filled_shells": {"Zr 4d": {"electrons_per_atom": 2.9, "centre_eV": null, "lower_mark_eV": null, "upper_mark_eV": -0.5}, "S 3p": {"electrons_per_atom": 4.6, "centre_eV": -4.47, "lower_mark_eV": -6.1, "upper_mark_eV": -3.0}}, "states_at_the_fermi_level_per_eV_per_atom": 0.19, "mean_states_per_eV_per_atom_in_ranges_from_the_fermi_level": {"−1.5 to 0 eV": 0.27, "−0.3 to 0 eV": 0.17, "0 to 0.3 eV": 0.49, "0 to 1.5 eV": 0.65}, "shares_at_the_fermi_level_percent": {"Zr 4d": 81, "S 3p": 13, "the rest": 6}, "states_at_the_fermi_level_per_eV_per_atom_of_its_element": {"Zr 4d": 0.39, "S 3p": 0.04}}, "structure": {"cell": {"a": 6.403, "b": 3.666, "c": 9.291, "beta": 102.79}, "sites": [["Zr", "2e", 0.1425, 0.25, 0.1545], ["Zr", "2e", 0.2702, 0.25, 0.505], ["S", "2e", 0.5233, 0.25, 0.3249], ["S", "2e", 0.7559, 0.25, 0.0049], ["S", "2e", 0.9626, 0.25, 0.6625]], "relaxed_in": "r²SCAN", "starting_structure": "a calculated one from the Alexandria database"}, "ground_state": {"method": "r²SCAN", "program": "our DFT code", "energy_above_hull_meV_per_atom": 53, "magnetic_order": "none"}, "notes_on_the_results": {"notes": ["Part of Zr 4d lies far down, among the s bands, which pull its lower mark down to −10.2 eV, and can pull its centre too, which comes out at −3.85 eV, so neither is given as a value.", "Within 1.5 eV of the Fermi level the density of states, per eV and atom and averaged over about 0.1 eV, is highest (0.83) at +0.65 eV. Unaveraged, it is under 0.002, as in a gap or a very light band, from about −2.32 to −1.32 eV.", "The remaining notes are on the crystal's structure and ground state.", "The crystal lies 53 meV per atom above another structure of this formula, one built by analogy with a form of Zr₂Se₃, in space group C2/m.", "The ground state's bands, in r²SCAN, touch or overlap only slightly, and that functional can close a real gap."]}, "run_times": {"this_property": ["Our DFT code, r²SCAN single point with density of states (10 atoms, 240 k-points, 1,584-point k-mesh for the density of states): 21 s on 16 vCPUs (AMD EPYC)."]}}